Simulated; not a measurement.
{"series": "A radical breaks one of a surface atom's bonds (the surface: Si₀.₅Ge₀.₅(100)-(2×1), with one F on each dimer atom; the site: 1; the bond: to *Ge (a back bond); the atom's end groups: F₃; the atom's bonds to the solid: 1; the atom that the radical attacks: the reacting one; the earlier steps: 2 × F₂)", "what_changes": "the etchant", "about": "These values are gathered from the members' own records, and the series may have further members that aren't given here. A pair of members is compared in the methods that have both. The methods disagree on it if two put it in opposite orders, each by more than any stated margin, and it's otherwise too close to tell if one is within that margin. Signs are counted likewise. A percentage is null where the mean size is within the margin. Agreement between methods doesn't show that they're right.", "quantities": [{"quantity": "the largest rise on the whole way from the reactants to the products, any desorption included, in eV", "methods_and_checks": ["Plane-wave PAW DFT on slabs in the DFT code, with no zero-point terms. A learned potential proposed the structures, r²SCAN+rVV10 converged them, and any other method is a single point on those. For five abstractions of H from silanes and germane by H or Br atoms in the gas, whose measured activation energies are 0.03 to 0.22 eV, r²SCAN+rVV10 and HSE06-D3(BJ) gave no barrier, and CCSD(T) on r²SCAN+rVV10's paths was 67% too low, so all missed our mark. The highest step of one atom's removal didn't predict the measured activation energies of eight whole etches of Si and SiO₂, and missed our mark. Three of those, all by halogens or their atoms, had a stage for which no path to a stable product was found, and the other five were off by 0.8 eV on average (about 80%). RPBE has no dispersion term, so can put a state that dispersion binds, as it does a large adsorbed molecule, far too high. The methods' agreement is therefore also counted without it. A value “on a cluster” is a hybrid's on the slab, corrected to the named method on a cluster that is cut from it, and so isn't independent of that hybrid's."], "members": [{"member": "F", "note": "No saddle was found. Its own record lists a doubt. Earlier steps left its group in a pit, and the value includes the relief of any strain there. Its path was found by leading the etchant in along one line, and a free one may react elsewhere first.", "r²SCAN+rVV10": 0.65, "HSE06-D3(BJ)": 0.51, "rev-vdW-DF2": 0.44, "RPBE": 0.0, "ωB97M-V on a cluster": 0.55}, {"member": "H", "note": "No saddle was found. Its own record lists a doubt. Earlier steps left its group in a pit, and the value includes the relief of any strain there. Its path was found by leading the etchant in along one line, and a free one may react elsewhere first.", "r²SCAN+rVV10": 0.7, "HSE06-D3(BJ)": 0.6, "rev-vdW-DF2": 0.51, "RPBE": 0.0, "ωB97M-V on a cluster": 0.64}], "agreement": {"margin": 0.03, "all methods but RPBE and ωB97M-V on a cluster": {"on_each_member's_sign": {"agree": 2, "disagree": 0}, "on_each_pair's_order": {"agree": 1, "disagree": 0}}, "all methods": {"on_each_member's_sign": {"agree": 0, "disagree": 0, "too_close_to_tell": 2}, "on_each_pair's_order": {"agree": 0, "disagree": 0, "too_close_to_tell": 1}}, "HSE06-D3(BJ) against r²SCAN+rVV10": {"on_each_member's_sign": {"agree": 2, "disagree": 0}, "on_each_pair's_order": {"agree": 1, "disagree": 0}, "mean_difference": -0.12, "mean_absolute_difference_as_percent_of_the_mean_size": 17.8, "mean_absolute_difference_in_changes_between_members_as_percent_of_their_mean_size": 80.0}, "rev-vdW-DF2 against r²SCAN+rVV10": {"on_each_member's_sign": {"agree": 2, "disagree": 0}, "on_each_pair's_order": {"agree": 1, "disagree": 0}, "mean_difference": -0.2, "mean_absolute_difference_as_percent_of_the_mean_size": 29.6, "mean_absolute_difference_in_changes_between_members_as_percent_of_their_mean_size": 40.0}, "RPBE against r²SCAN+rVV10": {"on_each_member's_sign": {"agree": 0, "disagree": 0, "too_close_to_tell": 2}, "on_each_pair's_order": {"agree": 0, "disagree": 0, "too_close_to_tell": 1}, "mean_difference": -0.675, "mean_absolute_difference_as_percent_of_the_mean_size": 100.0, "mean_absolute_difference_in_changes_between_members_as_percent_of_their_mean_size": 100.0}, "ωB97M-V on a cluster against r²SCAN+rVV10": {"on_each_member's_sign": {"agree": 2, "disagree": 0}, "on_each_pair's_order": {"agree": 1, "disagree": 0}, "mean_difference": -0.08, "mean_absolute_difference_as_percent_of_the_mean_size": 11.9, "mean_absolute_difference_in_changes_between_members_as_percent_of_their_mean_size": 80.0}}}, {"quantity": "the reaction energy, in eV", "methods_and_checks": ["Plane-wave PAW DFT on slabs in the DFT code, with no zero-point terms. A learned potential proposed the structures, r²SCAN+rVV10 converged them, and any other method is a single point on those. For five abstractions of H from silanes and germane by H or Br atoms in the gas, whose measured activation energies are 0.03 to 0.22 eV, r²SCAN+rVV10 and HSE06-D3(BJ) gave no barrier, and CCSD(T) on r²SCAN+rVV10's paths was 67% too low, so all missed our mark. The highest step of one atom's removal didn't predict the measured activation energies of eight whole etches of Si and SiO₂, and missed our mark. Three of those, all by halogens or their atoms, had a stage for which no path to a stable product was found, and the other five were off by 0.8 eV on average (about 80%). RPBE has no dispersion term, so can put a state that dispersion binds, as it does a large adsorbed molecule, far too high. The methods' agreement is therefore also counted without it. A value “on a cluster” is a hybrid's on the slab, corrected to the named method on a cluster that is cut from it, and so isn't independent of that hybrid's."], "members": [{"member": "F", "note": "Its own record lists a doubt. Earlier steps left its group in a pit, and the value includes the relief of any strain there.", "r²SCAN+rVV10": -2.67, "HSE06-D3(BJ)": -2.67, "rev-vdW-DF2": -3.0, "RPBE": -3.73, "ωB97M-V on a cluster": -2.7}, {"member": "H", "note": "Its own record lists a doubt. Earlier steps left its group in a pit, and the value includes the relief of any strain there.", "r²SCAN+rVV10": -1.07, "HSE06-D3(BJ)": -1.16, "rev-vdW-DF2": -1.39, "RPBE": -2.25, "ωB97M-V on a cluster": -1.19}], "agreement": {"margin": 0.03, "all methods but RPBE and ωB97M-V on a cluster": {"on_each_member's_sign": {"agree": 2, "disagree": 0}, "on_each_pair's_order": {"agree": 1, "disagree": 0}}, "all methods": {"on_each_member's_sign": {"agree": 2, "disagree": 0}, "on_each_pair's_order": {"agree": 1, "disagree": 0}}, "HSE06-D3(BJ) against r²SCAN+rVV10": {"on_each_member's_sign": {"agree": 2, "disagree": 0}, "on_each_pair's_order": {"agree": 1, "disagree": 0}, "mean_difference": -0.045, "mean_absolute_difference_as_percent_of_the_mean_size": 2.4, "mean_absolute_difference_in_changes_between_members_as_percent_of_their_mean_size": 5.6}, "rev-vdW-DF2 against r²SCAN+rVV10": {"on_each_member's_sign": {"agree": 2, "disagree": 0}, "on_each_pair's_order": {"agree": 1, "disagree": 0}, "mean_difference": -0.325, "mean_absolute_difference_as_percent_of_the_mean_size": 17.4, "mean_absolute_difference_in_changes_between_members_as_percent_of_their_mean_size": 0.6}, "RPBE against r²SCAN+rVV10": {"on_each_member's_sign": {"agree": 2, "disagree": 0}, "on_each_pair's_order": {"agree": 1, "disagree": 0}, "mean_difference": -1.12, "mean_absolute_difference_as_percent_of_the_mean_size": 59.9, "mean_absolute_difference_in_changes_between_members_as_percent_of_their_mean_size": 7.5}, "ωB97M-V on a cluster against r²SCAN+rVV10": {"on_each_member's_sign": {"agree": 2, "disagree": 0}, "on_each_pair's_order": {"agree": 1, "disagree": 0}, "mean_difference": -0.075, "mean_absolute_difference_as_percent_of_the_mean_size": 4.0, "mean_absolute_difference_in_changes_between_members_as_percent_of_their_mean_size": 5.6}}}]}